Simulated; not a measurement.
{"film": "amorphous In–Ga–Zn oxide (In:Ga:Zn = 3:1:1)", "defect": "one added F", "series": "Added F atoms in amorphous In–Ga–Zn oxide (In:Ga:Zn = 3:1:1), from site to site", "method": "Plane-wave PAW DFT in our DFT code, at the one k-point (¼, ¼, ¼) and at the film's own fixed lattice. r²SCAN found the structures, with the middle of a smooth cutoff at 330 eV in the searches and then at 540 eV. HSE06, DD-PBE0 and HISS are single points at those structures, at 510 eV. DD-PBE0 has 1/ε∞ = 0.26 of exact exchange, by the film's calculated ε∞, and HISS is a double range-separated hybrid. An even number of electrons was relaxed without spin, and then tested for a lower magnetic state in r²SCAN, but not in the hybrids. \"HSE06, relaxed\" is no single point, but has each structure converged again in HSE06. At each charge DFT relaxed starting structures about the site. Where a first round of those gave a form of the wanted sort, with an even number of electrons, a learned potential proposed more. The lowest form of that sort was taken, which needn't be the lowest in the cell. Where hops were searched, it then settled, step by step, into any lower minimum that it reaches with its charge kept, either over less than 0.2 eV or, if that minimum is no hop away, by a way no higher than its lowest hop. The film wasn't annealed about it. Only the ion F⁻ was searched, between the film's atoms or in the place of an O that it pushes out. The first starts lay within about 3.5 Å of the chosen O, and were followed wherever they relaxed to. A formation energy has the Fermi level at the same method's conduction edge, counts F from ½F₂ at rest, and has Kumagai and Oba's correction for a charge's images. The edges are from a 2×2×2 mesh through Γ. Electrons that spread over more than a quarter of the atoms are the band's, and give no value. Atoms' charges and spins, lengths and harmonic wavenumbers are r²SCAN's, the last with all but the defect's own atoms held. A free energy adds the ideal gases, those atoms' modes and an O₂'s spin states, less the chosen O's three modes for each O of the film that those atoms include or replace, and no other change in the film's vibrations or edges. To see whether the glass itself had relaxed, each of r²SCAN's forms was undone and relaxed, which can miss a gain. A form one hop away wasn't, and may include one. It's the end of a hop that was recorded, and others may end lower. In, Ga and Zn count as bonded to O, F or N within 2.65, 2.35 and 2.5 Å, and to Cl within 0.35 more. Two anions are bonded within 2.1 Å, or 2.3 with Cl. A metal's count of O leaves out an added O₂. Its bond to O is broken or made if it passes that length by 0.15 Å on both sides. Coordinates are in Å from the middle of the defect's anions, or from the O that has most of a lone hole, as are a form's distances to the chosen site and to other forms. The film's change leaves out any atom that is added or taken out, with its bonds.", "film's_making": "The film is modelled by 8 cubic, periodic and stoichiometric cells of 168 atoms, with no surface and no hydrogen of their own. A learned potential cooled each from a melt, at 10 K/ps from 1,900 to 700 K, at no pressure. r²SCAN relaxed the cells to zero pressure, though a cube keeps a shear stress of about 1 GPa, and aged them: it put a vacancy (neutral, and +2) or a proton at each O, or a hydride beside each metal atom, relaxed, undid that and relaxed again, and kept any form that was over 0.04 eV lower with no O–O or metal–metal bond. A wider search can still find lower ones. A sputtered or ALD film isn't made so, and its structure may differ.", "known_errors": "At 30 sites of ten such defects in three compositions, r²SCAN's search was repeated with up to twice the starts and other random shakes. Of their 55 forms, 51 kept their energy within 0.05 eV. The other four differed by 0.3 to 0.5 eV (20 to 35% of r²SCAN's mean gap), two each way, so a search can miss a lower form. In cells four times as large, relaxed again in r²SCAN at the lower cutoff and with no new search, 55 formation energies moved by 0.13 eV, and 39 levels by 0.12 (root mean squares; both about 9% of that gap). Those of charged added O, of two holes and of two trapped electrons moved by up to 0.5. At the same structures, 16 r²SCAN levels differed in VASP by 0.04 eV, and 47 formation energies by 0.08 (root mean squares; 3 and 6% of that gap).", "lab_check": "No energy or level of this defect in an amorphous film was compared with a measurement, so those and their trends with composition are unchecked. In crystals, the enthalpies of making ZnF₂ and GaF₃ from their metals' oxides and F₂, with O₂ given off, were compared with measured ones, at 298 K and with r²SCAN's harmonic modes. HSE06's were 2.5% off (0.05 eV for each F; a root mean square), within our bar of 0.2 eV, r²SCAN's and DD-PBE0's 3%, and HISS's 6%. HSE06's gap of amorphous InGaZnO₄ is 21% under measured ones, and DD-PBE0's and HISS's are 8 to 9% over.", "cell": {"atoms": "In42 Ga14 Zn14 O98", "side_Å": 13.01, "film's_density_g/cm³": 6.27}, "site": "cell 4, site 144, an O that was chosen at random, apart from its cell's others", "cell's_gap_eV": {"r²SCAN": 1.3, "HSE06": 2.39, "DD-PBE0": 3.17, "HISS": 3.3, "HSE06, relaxed": 2.48}, "calculated_static_permittivity_in_the_correction": 13.9, "charges": [{"charge": "−1", "starting_structures": "45", "it_is": "a fluoride ion", "its_anions": [{"atom": "F", "its_metals_(and_how_many_O_each_has)": "In at 2.23 Å (5 O), In at 2.24 Å (5 O)", "Bader_charge_e": -0.8}], "from_the_chosen_site_Å": 4.88, "film's_change": {"furthest_move": "Ga by 0.34 Å", "bonds_made": "1 Ga–O"}, "atoms_within_3.5_Å_xyz": "F 0.00 0.00 0.00; In -0.90 -1.63 -1.22; In -0.52 1.87 -1.12; Ga -1.96 0.32 1.59; O -1.68 -1.81 0.72; O -2.10 1.60 0.26; O -1.39 0.16 -2.32; O 1.17 1.20 -2.18; Ga -0.21 -2.06 1.85; O -0.56 -0.40 2.69; O 1.13 -2.56 0.76; O 1.01 2.22 1.87; O 0.75 -1.72 -2.47", "its_own_atoms'_wavenumbers_cm⁻¹": [314, 291, 223], "formation_energy_eV": {"r²SCAN": -2.72, "HSE06": -2.61, "DD-PBE0": -2.98, "HISS": -3.21, "HSE06, relaxed": -2.67}, "of_which_the_images'_correction_in_r²SCAN_eV": 0.1, "to_add_for_a_free_energy_eV": {"against": "1 bar of F₂", "100 °C": 0.32, "250 °C": 0.45}}], "note_on_the_runs": "A run of rough relaxations has up to four, with the time of all and the steps of the longest.", "run_times": ["rough r²SCAN relaxations of a search, in our DFT code, 13 runs (168 to 169 atoms): 96 to 1,493 s each on 4 vCPUs (AMD EPYC, Intel Xeon).", "relaxations with a learned potential, and not DFT (169 atoms): 6 s on one shared H100.", "r²SCAN relaxation and single point, in our DFT code (169 atoms): 781 s on 8 vCPUs (Intel Xeon).", "single points in HSE06, DD-PBE0, HISS, with the search for lower states, in our DFT code (169 atoms): 61 s on one H100.", "HSE06 relaxation and single point, in our DFT code (169 atoms): 39 s on one H100.", "r²SCAN force constants by finite differences, in our DFT code, 2 runs (168 to 169 atoms): 188 to 262 s each on 8 vCPUs (AMD EPYC, Intel Xeon).", "the molecule F₂ in each method, with its modes, in our DFT code (2 atoms): 148 s on 8 vCPUs (AMD EPYC).", "rough r²SCAN relaxations of a search, in our DFT code (168 atoms): 7 s on one H200.", "r²SCAN relaxation and single point, in our DFT code (168 atoms): 14 s on one H200.", "single points in HSE06, DD-PBE0, HISS, with the search for lower states, in our DFT code (168 atoms): 46 s on one H200.", "HSE06 relaxation and single point, in our DFT code (168 atoms): 28 s on one H200.", "single points in r²SCAN, HSE06, DD-PBE0, HISS, with the search for lower states, in our DFT code (168 atoms): 146 s on one H200.", "single points in HSE06, with the search for lower states, in our DFT code (168 atoms): 36 s on one H200."]}